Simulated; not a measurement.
{"molecule": "MoCl2Br2", "what": "How dibromodichloromolybdenum ionises, takes up an electron and breaks into ions, in the gas", "formula": "Br2Cl2Mo", "about": "Each species is calculated as one molecule in vacuum, in its lowest form found. Molecules are chosen to fill series, and some have never been made.", "series": ["The ions of MCl2Br2, in the gas", "The ions of MoCl2X2, in the gas", "The ions of MoClₙBr2, in the gas", "The ions of MoCl₄₋ₙBrₙ, in the gas", "The ions of MoCl2Brₙ, in the gas", "Ions by the loss of Cl from MCl2Br2, in the gas", "Ions by the loss of Cl from MoCl2X2, in the gas", "Ions by the loss of Cl from MoClₙBr2, in the gas", "Ions by the loss of Cl from MoCl₄₋ₙBrₙ, in the gas", "Ions by the loss of Cl from MoCl2Brₙ, in the gas", "Ions by the loss of Br from MCl2Br2, in the gas", "Ions by the loss of X from MoCl2X2, in the gas", "Ions by the loss of Br from MoClₙBr2, in the gas", "Ions by the loss of Br from MoCl₄₋ₙBrₙ, in the gas", "Ions by the loss of Br from MoCl2Brₙ, in the gas"], "method": {"program": "PySCF 2.15.1, with density fitting. Our own code converges most of its orbitals, by direct minimisation, moves the atoms, and does some of its sums in a faster order.", "structures": "Relaxed in ωB97X-D3(BJ) and def2-TZVP (def2-SVP on C and H past 12 atoms), with core potentials beyond Kr, and with diffuse s and p functions for an anion. Differences of its forces gave the harmonic vibrations. Hirshfeld's charges and spins rest on spherical, spin-restricted Hartree–Fock atoms in their ground configurations, with fractional fillings.", "search": "A neutral's shapes, conformers and spins were searched with the learned potential OrbMol-v2, and then with DFT. Each ion was relaxed in its likely spins, first in def2-SVP, from the neutral's structure, from forms that the potential proposed and, with up to 8 atoms, from stretched and bent ones. It's the lowest form that any start reached, even if its bonds changed. Other isomers weren't searched for, and may lie lower.", "energies": "Differences of single points on those structures, with all electrons and scalar relativity (X2C), in x2c-TZVPPall with diffuse s, p and d functions (on H, x2c-TZVPall with a diffuse s). Each electronic state is the lowest found in ωB97X-D3(BJ), and the other methods start from it. Open shells are unrestricted, and so is a singlet where that was found to lower it. The main method is ωB97M-V, whose VV10 term is added after convergence, and B2GP-PLYP is a double hybrid. Each species has the spin that is lowest in ωB97M-V, unless all three other functionals put another lower. PBE0, and r²SCAN more so, tend to spread a hole or an extra electron too widely, which makes such ions too stable. An anion counts only if it holds its electron, in ωB97M-V and at its own structure, since the energy of one that doesn't depends on the basis.", "CCSD(T)": "On BHandHLYP's determinant of the same state, in x2c-QZVPPall with diffuse s to f functions (on H, x2c-TZVPPall with diffuse s and p). The empty orbitals are cut to the natural ones with fillings over about 10⁻⁴, and MP2 adds the rest. The valence is correlated, with the outer core of groups 1 to 12 and the filled d shell of groups 13 and 14. It isn't extrapolated to a complete basis.", "shared_terms": "Every method's value includes the same spin–orbit shift, from two-component X2C with Boettger's screening, in a split-valence basis, with 30% exact and 70% non-collinear Slater exchange, whose spin part is scaled where a transition metal's spin would otherwise change. In tests that scaling itself lowered a state by up to 0.14 eV (2% of an ionisation energy), and which states had it isn't recorded. The shift can also miss much of a degenerate level's lowering, which matters most in small radicals of heavy metals. Adiabatic values and thresholds are for 0 K, with the same unscaled zero-point energies. Vertical ones have none. An affinity is positive where the anion lies below the neutral."}, "checks_against_measurements": ["On 24 measured vertical ionisation energies of transition metals' compounds (d⁰ and d¹⁰ halides and oxides, metallocenes and two carbonyls), ωB97M-V is off by a mean of 0.22 eV (2.3%), which passes the limit of 5% that was set beforehand, as do its trends. It had no case like this one, so this counts as unchecked.", "On 23 measured adiabatic ionisation energies of transition metals' compounds (small oxides, carbonyls, Cp compounds and three monofluorides), ωB97M-V is off by a mean of 0.22 eV (2.9%), which passes the limit of 5% that was set beforehand, as do its trends. It had no case like this one, so this counts as unchecked.", "On 36 measured adiabatic electron affinities of transition metals' compounds (mostly oxides and carbonyls, with only two halides), ωB97M-V is off by a mean of 0.20 eV (9.8%), which passes the limit of 12% that was set beforehand, as do its trends. It had no case like this one, so this counts as unchecked.", "On 14 measured vertical detachment energies (two thirds of them of metal halides' closed-shell anions), ωB97M-V is off by a mean of 0.13 eV (2.7%), but that is too few to judge. It gave no value for 1 more. Its mean signed error is -2.0%, and its largest is 0.22 eV. Its differences between related molecules are 17% off, and 5 of the 5 that are clearly not zero have the right sign. The other methods' mean errors are PBE0-D3(BJ) 11.1% on 14, r²SCAN-D4 15.0% on 14, B2GP-PLYP-D3(BJ) 5.4% on 14, CCSD(T) 1.2% on 14.", "On 16 measured thresholds of dissociative ionisation (of halomethanes, three hydrides and three carbonyls), ωB97M-V is off by a mean of 0.25 eV (2.1%), which passes the limit of 3% that was set beforehand, as do its trends. It had no case like this one, so this counts as unchecked.", "Vertical affinities and the other thresholds have no check of their own."], "check_of_the_search": "120 of these molecules, of up to 25 atoms, were drawn at random and calculated again from other starts, with twice the search. Of 63 main-group ones, 59 kept their ionisation energies and adiabatic affinity within 0.05 eV (about 0.5% of an ionisation energy), and in 1 a value changed by over 0.2 eV or only one search found the ion. Of 57 with a transition metal, 54 kept their ionisation energies and adiabatic affinity within 0.05 eV (about 0.5% of an ionisation energy), and in none a value changed by over 0.2 eV or only one search found the ion.", "check_in_a_second_code": "Psi4 1.11 repeated ωB97M-V's single points for 56 small molecules drawn at random, from its own first guess and with no search for the electronic state. Of 99 adiabatic ionisation energies and affinities, 88 agree within 0.02 eV (about 0.2% of an ionisation energy, or 1% of an affinity), and 9 differ by over 0.1 eV. In 8 of those Psi4's total energies are the higher, as they would be if it stopped in a higher state. The median difference is 0.3 meV. ", "doubts": ["Some of these results are doubtful; see the notes after them."], "ionisation": {"vertical_ionisation_energy": {"eV": {"ωB97M-V": 8.92, "PBE0-D3(BJ)": 8.7, "r²SCAN-D4": 8.44, "B2GP-PLYP-D3(BJ)": 8.37, "CCSD(T)": 8.6}, "agreement": "They agree on its sign, and span 0.55 eV (6% of ωB97M-V's).", "of_which_eV": {"spin–orbit": -0.03}}, "adiabatic_ionisation_energy": {"eV": {"ωB97M-V": 8.78, "PBE0-D3(BJ)": 8.58, "r²SCAN-D4": 8.4, "B2GP-PLYP-D3(BJ)": 8.33, "CCSD(T)": 8.57}, "agreement": "They agree on its sign, and span 0.45 eV (5% of ωB97M-V's).", "of_which_eV": {"zero-point": 0.02, "spin–orbit": -0.02}}, "the_ion's_relaxation_from_the_neutral's_structure_in_ωB97M-V_eV": -0.17, "the_orbital_that_is_emptied_in_ωB97M-V": {"percent_on": {"Mo 4d": 58, "Br 4p": 21, "Cl 3p": 18}, "rms_radius_Å": 1.8, "without_that_electron_it_is_a": "doublet"}}, "attachment": {"vertical_electron_affinity": {"eV": {"ωB97M-V": 2.22, "PBE0-D3(BJ)": 2.05, "r²SCAN-D4": 1.83, "B2GP-PLYP-D3(BJ)": 1.93, "CCSD(T)": 2.08}, "agreement": "They agree on its sign, and span 0.39 eV (18% of ωB97M-V's).", "of_which_eV": {"spin–orbit": 0.0}}, "adiabatic_electron_affinity": {"eV": {"ωB97M-V": 3.01, "PBE0-D3(BJ)": 2.77, "r²SCAN-D4": 2.59, "B2GP-PLYP-D3(BJ)": 2.68, "CCSD(T)": 2.89}, "agreement": "They agree on its sign, and span 0.42 eV (14% of ωB97M-V's).", "of_which_eV": {"zero-point": 0.02, "spin–orbit": -0.01}}, "anion's_vertical_detachment_energy": {"eV": {"ωB97M-V": 3.68, "PBE0-D3(BJ)": 3.44, "r²SCAN-D4": 3.18, "B2GP-PLYP-D3(BJ)": 3.33, "CCSD(T)": 3.48}, "agreement": "They agree on its sign, and span 0.50 eV (14% of ωB97M-V's).", "of_which_eV": {"spin–orbit": -0.02}}, "the_ion's_relaxation_from_the_neutral's_structure_in_ωB97M-V_eV": -0.78, "the_extra_electron's_orbital_in_the_relaxed_anion_in_ωB97M-V": {"percent_on": {"Mo 4d": 62, "Br 4p": 27, "Cl 3p": 7}, "rms_radius_Å": 1.9, "without_that_electron_it_is_a": "triplet"}}, "breaking": {"a_threshold_is": "The least energy that an electron has to bring, for two parts at rest in their lowest forms. An ion can appear later than that, since no barrier or rate of breaking is calculated, and attachment happens only at the molecule's resonances, which aren't calculated either. A negative threshold means that the step gives out energy. To break a bond into neutrals or an ion pair, an electron usually has to excite the molecule first, which can take several eV more than the energy given. Only the breaks that are listed were calculated, and another, such as one within a ligand or the loss of H2 or HX, may need less.", "breaks": [{"parts": [{"species": "MoClBr2", "name": "dibromochloromolybdenum", "spins": {"MoClBr2": "quartet", "MoClBr2⁺": "triplet", "MoClBr2⁻": "quintet"}, "in_ωB97M-V_eV": {"adiabatic ionisation energy": 8.92, "adiabatic electron affinity": 2.7}}, {"species": "Cl", "name": "chlorine atom", "spins": {"Cl": "doublet", "Cl⁺": "triplet", "Cl⁻": "singlet"}, "in_ωB97M-V_eV": {"adiabatic ionisation energy": 12.99, "adiabatic electron affinity": 3.59}}], "thresholds": [{"bond dissociation energy at 0 K": "MoCl2Br2 → MoClBr2 + Cl", "eV": {"ωB97M-V": 3.33, "PBE0-D3(BJ)": 3.46, "r²SCAN-D4": 3.69, "B2GP-PLYP-D3(BJ)": 3.56, "CCSD(T)": 3.38}, "agreement": "They agree on its sign, and span 0.36 eV (11% of ωB97M-V's).", "of_which_eV": {"zero-point": -0.04, "spin–orbit": -0.04}}, {"dissociative ionisation": "e⁻ + MoCl2Br2 → MoClBr2⁺ + Cl + 2 e⁻", "eV": {"ωB97M-V": 12.24, "PBE0-D3(BJ)": 12.2, "r²SCAN-D4": 12.23, "B2GP-PLYP-D3(BJ)": 12.14, "CCSD(T)": 12.12}, "agreement": "They agree on its sign, and span 0.12 eV (1% of ωB97M-V's).", "of_which_eV": {"zero-point": -0.04, "spin–orbit": -0.05}, "dissociation_energy_of_MoCl2Br2⁺_into_these_in_ωB97M-V_eV": 3.46}, {"dissociative ionisation": "e⁻ + MoCl2Br2 → MoClBr2 + Cl⁺ + 2 e⁻", "eV": {"ωB97M-V": 16.32, "PBE0-D3(BJ)": 16.43, "r²SCAN-D4": 16.71, "B2GP-PLYP-D3(BJ)": 16.44, "CCSD(T)": 16.28}, "agreement": "They agree on its sign, and span 0.43 eV (3% of ωB97M-V's).", "of_which_eV": {"zero-point": -0.04, "spin–orbit": -0.01}, "dissociation_energy_of_MoCl2Br2⁺_into_these_in_ωB97M-V_eV": 7.53}, {"dissociative attachment": "e⁻ + MoCl2Br2 → MoClBr2⁻ + Cl", "eV": {"ωB97M-V": 0.63, "PBE0-D3(BJ)": 0.91, "r²SCAN-D4": 1.23, "B2GP-PLYP-D3(BJ)": 1.03, "CCSD(T)": 0.73}, "agreement": "They agree on its sign, and span 0.60 eV (95% of ωB97M-V's).", "of_which_eV": {"zero-point": -0.06, "spin–orbit": -0.03}, "dissociation_energy_of_MoCl2Br2⁻_into_these_in_ωB97M-V_eV": 3.64}, {"dissociative attachment": "e⁻ + MoCl2Br2 → MoClBr2 + Cl⁻", "eV": {"ωB97M-V": -0.26, "PBE0-D3(BJ)": -0.06, "r²SCAN-D4": 0.12, "B2GP-PLYP-D3(BJ)": 0.05, "CCSD(T)": -0.14}, "agreement": "They disagree on its sign, and span 0.38 eV (146% of ωB97M-V's).", "of_which_eV": {"zero-point": -0.04, "spin–orbit": 0.0}, "dissociation_energy_of_MoCl2Br2⁻_into_these_in_ωB97M-V_eV": 2.76}, {"ion pair": "e⁻ + MoCl2Br2 → MoClBr2⁺ + Cl⁻ + e⁻", "eV": {"ωB97M-V": 8.66, "PBE0-D3(BJ)": 8.68, "r²SCAN-D4": 8.65, "B2GP-PLYP-D3(BJ)": 8.63, "CCSD(T)": 8.6}, "agreement": "They agree on its sign, and span 0.08 eV (1% of ωB97M-V's).", "of_which_eV": {"zero-point": -0.04, "spin–orbit": -0.01}}]}, {"parts": [{"species": "MoCl2Br", "name": "bromodichloromolybdenum", "spins": {"MoCl2Br": "quartet", "MoCl2Br⁺": "triplet", "MoCl2Br⁻": "quintet"}, "in_ωB97M-V_eV": {"adiabatic ionisation energy": 9.0, "adiabatic electron affinity": 2.62}}, {"species": "Br", "name": "bromine atom", "spins": {"Br": "doublet", "Br⁺": "triplet", "Br⁻": "singlet"}, "in_ωB97M-V_eV": {"adiabatic ionisation energy": 11.71, "adiabatic electron affinity": 3.23}}], "thresholds": [{"bond dissociation energy at 0 K": "MoCl2Br2 → MoCl2Br + Br", "eV": {"ωB97M-V": 2.63, "PBE0-D3(BJ)": 2.86, "r²SCAN-D4": 3.1, "B2GP-PLYP-D3(BJ)": 3.0, "CCSD(T)": 2.77}, "agreement": "They agree on its sign, and span 0.47 eV (18% of ωB97M-V's).", "of_which_eV": {"zero-point": -0.03, "spin–orbit": -0.14}}, {"dissociative ionisation": "e⁻ + MoCl2Br2 → MoCl2Br⁺ + Br + 2 e⁻", "eV": {"ωB97M-V": 11.63, "PBE0-D3(BJ)": 11.72, "r²SCAN-D4": 11.75, "B2GP-PLYP-D3(BJ)": 11.71, "CCSD(T)": 11.62}, "agreement": "They agree on its sign, and span 0.13 eV (1% of ωB97M-V's).", "of_which_eV": {"zero-point": -0.02, "spin–orbit": -0.16}, "dissociation_energy_of_MoCl2Br2⁺_into_these_in_ωB97M-V_eV": 2.84}, {"dissociative ionisation": "e⁻ + MoCl2Br2 → MoCl2Br + Br⁺ + 2 e⁻", "eV": {"ωB97M-V": 14.34, "PBE0-D3(BJ)": 14.61, "r²SCAN-D4": 14.91, "B2GP-PLYP-D3(BJ)": 14.67, "CCSD(T)": 14.44}, "agreement": "They agree on its sign, and span 0.57 eV (4% of ωB97M-V's).", "of_which_eV": {"zero-point": -0.03, "spin–orbit": -0.2}, "dissociation_energy_of_MoCl2Br2⁺_into_these_in_ωB97M-V_eV": 5.55}, {"dissociative attachment": "e⁻ + MoCl2Br2 → MoCl2Br⁻ + Br", "eV": {"ωB97M-V": 0.01, "PBE0-D3(BJ)": 0.38, "r²SCAN-D4": 0.71, "B2GP-PLYP-D3(BJ)": 0.53, "CCSD(T)": 0.19}, "agreement": "They leave its sign open, as one is within 0.05 eV of zero, and span 0.70 eV.", "of_which_eV": {"zero-point": -0.05, "spin–orbit": -0.14}, "dissociation_energy_of_MoCl2Br2⁻_into_these_in_ωB97M-V_eV": 3.02}, {"dissociative attachment": "e⁻ + MoCl2Br2 → MoCl2Br + Br⁻", "eV": {"ωB97M-V": -0.6, "PBE0-D3(BJ)": -0.4, "r²SCAN-D4": -0.23, "B2GP-PLYP-D3(BJ)": -0.24, "CCSD(T)": -0.49}, "agreement": "They agree on its sign, and span 0.37 eV (62% of ωB97M-V's).", "of_which_eV": {"zero-point": -0.03, "spin–orbit": 0.01}, "dissociation_energy_of_MoCl2Br2⁻_into_these_in_ωB97M-V_eV": 2.41}, {"ion pair": "e⁻ + MoCl2Br2 → MoCl2Br⁺ + Br⁻ + e⁻", "eV": {"ωB97M-V": 8.4, "PBE0-D3(BJ)": 8.46, "r²SCAN-D4": 8.43, "B2GP-PLYP-D3(BJ)": 8.47, "CCSD(T)": 8.36}, "agreement": "They agree on its sign, and span 0.11 eV (1% of ωB97M-V's).", "of_which_eV": {"zero-point": -0.02, "spin–orbit": 0.0}}]}], "notes": ["In ωB97M-V the lowest dissociative ionisation here is e⁻ + MoCl2Br2 → MoCl2Br⁺ + Br + 2 e⁻, at 11.63 eV. It's the lowest in the other methods too.", "In ωB97M-V the lowest dissociative attachment here is e⁻ + MoCl2Br2 → MoCl2Br + Br⁻, at -0.60 eV. It's the lowest in the other methods too."]}, "structures": [{"species": "MoCl2Br2", "spin": "triplet", "⟨S²⟩_in_ωB97M-V": 2.01, "spins_relaxed": ["singlet", "triplet"], "electronic_energies_of_other_low_spins_over_this_one_eV": {"singlet": {"ωB97M-V": 0.32, "PBE0-D3(BJ)": 0.35, "r²SCAN-D4": 0.41, "B2GP-PLYP-D3(BJ)": 0.35, "note": "This is a mixture of spins (⟨S²⟩ is 1.00 in ωB97M-V), so the pure singlet's gap may differ much. It's probably about twice as large."}}, "starts_relaxed": {"by the learned potential": 22, "by DFT": 10}, "in_ωB97X-D3(BJ)": {"parts": [{"part": "Mo", "count": 1, "Hirshfeld_charge_e": 0.55, "Hirshfeld_spin": 1.54}, {"part": "Cl", "count": 2, "distances_Å": {"Mo–Cl": 2.22}, "Hirshfeld_charge_e": -0.15, "Hirshfeld_spin": 0.11}, {"part": "Br", "count": 2, "distances_Å": {"Mo–Br": 2.362}, "Hirshfeld_charge_e": -0.12, "Hirshfeld_spin": 0.12}], "angles_degrees": {"Br–Mo–Br": [108], "Br–Mo–Cl": [109, 110], "Cl–Mo–Cl": [111]}, "zero_point_energy_eV": 0.12, "harmonic_wavenumbers_cm⁻¹": "66 81 82 84 97 296 338 436 453", "atoms_Å": "Mo 0.000 0.000 0.000; Cl 0.463 -2.016 -0.806; Cl -2.170 0.222 0.415; Br 0.676 1.644 -1.554; Br 1.223 0.354 1.989"}}, {"species": "MoCl2Br2⁺", "spin": "doublet", "⟨S²⟩_in_ωB97M-V": 0.76, "spins_relaxed": ["doublet", "quartet"], "starts_relaxed": {"by the learned potential": 26, "by DFT": 10}, "in_ωB97X-D3(BJ)": {"parts": [{"part": "Mo", "count": 1, "Hirshfeld_charge_e": 0.69, "Hirshfeld_spin": 0.74}, {"part": "Cl", "count": 2, "distances_Å": {"Mo–Cl": 2.156}, "Hirshfeld_charge_e": 0.04, "Hirshfeld_spin": 0.05}, {"part": "Br", "count": 2, "distances_Å": {"Mo–Br": 2.292}, "Hirshfeld_charge_e": 0.11, "Hirshfeld_spin": 0.08}], "angles_degrees": {"Br–Mo–Br": [110], "Br–Mo–Cl": [108], "Cl–Mo–Cl": [116]}, "zero_point_energy_eV": 0.137, "harmonic_wavenumbers_cm⁻¹": "66 70 108 114 118 332 395 480 524", "atoms_Å": "Mo 0.000 0.000 0.000; Cl 0.560 -1.933 -0.774; Cl -2.096 0.300 0.405; Br 0.646 1.577 -1.532; Br 1.142 0.320 1.961"}}, {"species": "MoCl2Br2⁻", "spin": "quartet", "⟨S²⟩_in_ωB97M-V": 3.77, "spins_relaxed": ["doublet", "quartet"], "electronic_energies_of_other_low_spins_over_this_one_eV": {"doublet": {"ωB97M-V": 0.45, "PBE0-D3(BJ)": 0.5, "r²SCAN-D4": 0.52, "B2GP-PLYP-D3(BJ)": 0.49, "note": "This is a mixture of spins (⟨S²⟩ is 1.37 in ωB97M-V), so the pure doublet's gap may differ much."}}, "starts_relaxed": {"by the learned potential": 44, "by DFT": 19}, "in_ωB97X-D3(BJ)": {"parts": [{"part": "Mo", "count": 1, "Hirshfeld_charge_e": 0.4, "Hirshfeld_spin": 2.47}, {"part": "Cl", "count": 2, "distances_Å": {"Mo–Cl": 2.295}, "Hirshfeld_charge_e": -0.32, "Hirshfeld_spin": 0.12}, {"part": "Br", "count": 2, "distances_Å": {"Mo–Br": 2.508}, "Hirshfeld_charge_e": -0.39, "Hirshfeld_spin": 0.14}], "angles_degrees": {"Br–Mo–Br": [142], "Br–Mo–Cl": [100], "Cl–Mo–Cl": [115]}, "zero_point_energy_eV": 0.099, "harmonic_wavenumbers_cm⁻¹": "46 51 85 86 88 207 268 370 397", "atoms_Å": "Mo 0.000 0.000 0.000; Cl 0.530 -2.110 -0.730; Cl -2.232 0.360 0.396; Br 0.265 1.286 -2.138; Br 0.854 -0.128 2.356"}}], "notes_on_the_results": {"doubts": ["CCSD(T) is unsure, since its triples move it by 0.63 eV for e⁻ + MoCl2Br2 → MoClBr2⁻ + Cl (and over 0.6 eV for 1 more threshold)."]}, "run_times": ["search over shapes, conformers and spins, with the learned potential OrbMol-v2, 3 runs (4 to 5 atoms): 9 to 12 s each on 4 vCPUs (Intel Xeon).", "ωB97X-D3(BJ) relaxations of a neutral species, with its vibrations, and its single points in four functionals and with spin–orbit coupling, and its ions at that structure, its Hartree–Fock orbitals and its dipole in small fields, in PySCF (5 atoms): 1,485 s on 8 vCPUs (Intel Xeon).", "CCSD(T) in a quadruple-zeta basis, in PySCF, 18 runs (4 to 5 atoms): 407 to 5,202 s each on 16 vCPUs (AMD EPYC, Intel Xeon).", "search over the ions' shapes, conformers and spins, with the learned potential OrbMol-v2, 3 runs (4 to 5 atoms): 24 to 25 s each on 4 vCPUs (AMD EPYC, Intel Xeon).", "ωB97X-D3(BJ) relaxations of a cation, with its vibrations, and its single points in four functionals and with spin–orbit coupling, in PySCF (5 atoms): 1,231 s on 8 vCPUs (Intel Xeon).", "ωB97X-D3(BJ) relaxations of an anion, with its vibrations, and its single points in four functionals and with spin–orbit coupling, in PySCF (5 atoms): 2,525 s on 8 vCPUs (Intel Xeon).", "ωB97X-D3(BJ) relaxations of a neutral species, with its vibrations, and its single points in four functionals and with spin–orbit coupling, and its ions at that structure, its Hartree–Fock orbitals and its dipole in small fields, in PySCF, 4 runs (1 to 4 atoms): 18 to 1,827 s each on 4 vCPUs (AMD EPYC, Intel Xeon).", "ωB97X-D3(BJ) relaxations of a cation, with its vibrations, and its single points in four functionals and with spin–orbit coupling, in PySCF, 4 runs (1 to 4 atoms): 14 to 1,773 s each on 4 vCPUs (AMD EPYC, Intel Xeon).", "ωB97X-D3(BJ) relaxations of an anion, with its vibrations, and its single points in four functionals and with spin–orbit coupling, in PySCF, 4 runs (1 to 4 atoms): 13 to 1,617 s each on 4 vCPUs (AMD EPYC).", "CCSD(T) in a quadruple-zeta basis, in PySCF, 6 runs (1 atoms): 6 to 16 s each on 4 vCPUs (AMD EPYC)."]}